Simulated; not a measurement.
{"formula": "K3CeSc3Se8", "space_group": "R-3m", "property": "effective masses", "method": {"name": "r²SCAN+rVV10 without spin–orbit coupling or phonons, as the bare bands' conductivity masses, averaged over each edge's carriers at 300 K", "program": "The DFT code and BoltzTraP2 26.3.1"}, "notes": ["A carrier's mass is the harmonic mean over directions.", "The distance to the next band is the least at one k-point, among the states within 0.1 eV of the edge.", "A density-of-states mass gives the effective density of states at 300 K, and can lie under the conductivity mass where a band isn't parabolic.", "Spin–orbit coupling splits a degenerate valence top, and can make the holes' density-of-states mass lighter.", "Values are capped at 50 mₑ. A heavier mass is only rough, and the interpolation's noise can make it far too light.", "Coordinates of k are in the reciprocal axes of the conventional cell.", "The remaining notes are on the crystal's structure and ground state.", "r²SCAN leaves the 4f electron of trivalent Ce at the Fermi level, which can make an insulator a metal. A partly filled 4f shell has several states in r²SCAN, and a calculation can end in one that is up to 0.1 eV per atom above the lowest."], "caution": "Some of these results are doubtful; see the notes after them.", "structure": {"cell": {"a": 7.977, "c": 22.775}, "sites": [["K", "9d", 0.5, 0, 0.5], ["Ce", "3a", 0, 0, 0], ["Sc", "9e", 0.5, 0, 0], ["Se", "6c", 0, 0, 0.268], ["Se", "18h", 0.1597, 0.8403, 0.5997]], "relaxed_in": "r²SCAN+rVV10", "starting_structure": "a calculated one from the Alexandria database"}, "values": {"electron_mass_mₑ": "over 50", "electron_masses_by_direction_mₑ": {"in the ab plane": "over 50", "along c": "over 50"}, "electron_density_of_states_mass_mₑ": 31, "effective_density_of_conduction_states_at_300_K_per_cm3": 4.3e+21, "conduction_bottom_at": "zone-boundary point k = (0, 0.5, 1)", "distance_to_the_next_conduction_band_eV": 0.18, "hole_mass_mₑ": 1.0, "hole_masses_by_direction_mₑ": {"in the ab plane": 0.69, "along c": 15}, "hole_density_of_states_mass_mₑ": 2.4, "effective_density_of_valence_states_at_300_K_per_cm3": 9.3e+19, "valence_top_at": "Γ", "distance_to_the_next_valence_band_eV": 0.0}, "ground_state": {"method": "r²SCAN+rVV10", "program": "dft", "energy_above_hull_meV_per_atom": 27, "magnetic_order": "none"}, "notes_on_the_results": {"notes": ["The conduction band comes within 0.02 eV of its bottom at Γ too.", "Electrons, whose edge lies at the zone-boundary point k = (0, 0.5, 1): 1100 mₑ in the ab plane and 20000 along c, with a harmonic mean of 1500. Their band comes within 0.02 eV of that edge at Γ, where the gap counts as direct. Their density-of-states mass, with all bands and valleys, is 30.9 mₑ. At the edge's own wavevector, the next band lies 0.18 eV higher. Among the states within 0.1 eV of the edge, that vertical distance is no smaller.", "Two bands meet at the valence top, to within 5 meV.", "HSE06 puts the conduction bottom at zone-boundary point k = (0, 0, 1.5), so the electrons' masses may differ from these.", "The conduction band may be cerium's 4f, which r²SCAN misplaces.", "The remaining notes are on the crystal's structure and ground state.", "At its size, the gap in r²SCAN+rVV10 is typically 20 to 40% too narrow, by our tests, and can be under half the real one.", "Its Ce comes out tetravalent, with no moment, which is doubtful in a compound without N, O, F or Cl: in our tests Ce was trivalent in all 30 such compounds that had a gap and a measured structure, though most of their formulas ask for that. So the real crystal, if it exists, may have moments on Ce, and then a narrower gap or none, whatever the method's usual error."], "on_the_method": {"known_error": "We have no test on bands as narrow as its electrons', whose masses depend strongly on the functional, and whose real carriers often hop as small polarons."}}, "run_times": {"this_property": ["r²SCAN+rVV10 single point with band energies, 5 runs (15 atoms, 25 k-points): from 6 s (bands at 24 k-points) to 37 s (bands at 320 k-points) on 16 vCPUs (Intel Xeon), summing to 1.9 min.", "r²SCAN+rVV10 single point with band energies (15 atoms, 25 k-points, bands at 1 k-point): 8 s on 4 vCPUs (Intel Xeon).", "BoltzTraP2, band interpolation and Boltzmann transport (15 atoms, 10 bands, 224 irreducible k-points): 5 s on 4 vCPUs (AMD EPYC).", "Together these used 32 vCPU-minutes."]}}